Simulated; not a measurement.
{"formula": "C9H12Cl2N4", "space_group": "P-1", "property": "electric field gradients and quadrupole couplings", "method": {"name": "r²SCAN+rVV10", "program": "dft", "known_error": "In our tests on 74 crystals, 83 quadrupole couplings of various elements lay typically 10% from the measured ones, and within 25% four times in five, though small ones can be far off."}, "notes": ["The gradients are for atoms at rest. Vzz is the tensor's principal value of largest size. A coupling is the size of eQVzz/h, for the isotope's tabulated quadrupole moment Q (Stone, IAEA, INDC(NDS)-0833, 2021). A site's number counts its element's sites in the structure's order.", "Our tests had no ²H, and no ¹⁴N in a molecule. Where water or a CH₃, NH₃ or NH₄ group turns, a measured coupling is an average, and can be far smaller.", "The remaining notes are on the crystal's structure and ground state.", "In a crystal of molecules, the gap in r²SCAN+rVV10 was typically 35 to 45% narrower than by G₀W₀ in our tests."], "caution": "Some of these results are doubtful; see the notes after them.", "values": {"sites": {"C1": {"Vzz_1e21_V_per_m2": 3.75, "asymmetry": 0.01}, "C2": {"Vzz_1e21_V_per_m2": 2.43, "asymmetry": 0.33}, "C3": {"Vzz_1e21_V_per_m2": 2.52, "asymmetry": 0.17}, "C4": {"Vzz_1e21_V_per_m2": 3.27, "asymmetry": 0.56}, "C5": {"Vzz_1e21_V_per_m2": 2.53, "asymmetry": 0.35}, "C6": {"Vzz_1e21_V_per_m2": 3.15, "asymmetry": 0.4}, "C7": {"Vzz_1e21_V_per_m2": -2.83, "asymmetry": 0.39}, "C8": {"Vzz_1e21_V_per_m2": 3.28, "asymmetry": 0.33}, "C9": {"Vzz_1e21_V_per_m2": 2.82, "asymmetry": 0.69}, "H1": {"Vzz_1e21_V_per_m2": 2.58, "asymmetry": 0.1, "isotope": "2H", "quadrupole_coupling_size_MHz": 0.178, "highest_NQR_line_MHz": 0.138}, "H2": {"Vzz_1e21_V_per_m2": 2.84, "asymmetry": 0.07, "isotope": "2H", "quadrupole_coupling_size_MHz": 0.196, "highest_NQR_line_MHz": 0.151}, "H3": {"Vzz_1e21_V_per_m2": 3.0, "asymmetry": 0.19, "isotope": "2H", "quadrupole_coupling_size_MHz": 0.207, "highest_NQR_line_MHz": 0.165}, "H4": {"Vzz_1e21_V_per_m2": 2.76, "asymmetry": 0.06, "isotope": "2H", "quadrupole_coupling_size_MHz": 0.191, "highest_NQR_line_MHz": 0.146}, "H5": {"Vzz_1e21_V_per_m2": 2.66, "asymmetry": 0.04, "isotope": "2H", "quadrupole_coupling_size_MHz": 0.184, "highest_NQR_line_MHz": 0.14}, "H6": {"Vzz_1e21_V_per_m2": 3.04, "asymmetry": 0.2, "isotope": "2H", "quadrupole_coupling_size_MHz": 0.21, "highest_NQR_line_MHz": 0.168}, "H7": {"Vzz_1e21_V_per_m2": 2.68, "asymmetry": 0.04, "isotope": "2H", "quadrupole_coupling_size_MHz": 0.185, "highest_NQR_line_MHz": 0.141}, "H8": {"Vzz_1e21_V_per_m2": 2.47, "asymmetry": 0.06, "isotope": "2H", "quadrupole_coupling_size_MHz": 0.17, "highest_NQR_line_MHz": 0.13}, "H9": {"Vzz_1e21_V_per_m2": 2.98, "asymmetry": 0.2, "isotope": "2H", "quadrupole_coupling_size_MHz": 0.206, "highest_NQR_line_MHz": 0.164}, "H10": {"Vzz_1e21_V_per_m2": 2.63, "asymmetry": 0.04, "isotope": "2H", "quadrupole_coupling_size_MHz": 0.182, "highest_NQR_line_MHz": 0.138}, "H11": {"Vzz_1e21_V_per_m2": 2.64, "asymmetry": 0.06, "isotope": "2H", "quadrupole_coupling_size_MHz": 0.183, "highest_NQR_line_MHz": 0.139}, "H12": {"Vzz_1e21_V_per_m2": 2.82, "asymmetry": 0.09, "isotope": "2H", "quadrupole_coupling_size_MHz": 0.195, "highest_NQR_line_MHz": 0.15}, "N1": {"Vzz_1e21_V_per_m2": -8.71, "asymmetry": 0.35, "isotope": "14N", "quadrupole_coupling_size_MHz": 4.3, "highest_NQR_line_MHz": 3.6}, "N2": {"Vzz_1e21_V_per_m2": -9.84, "asymmetry": 0.06, "isotope": "14N", "quadrupole_coupling_size_MHz": 4.86, "highest_NQR_line_MHz": 3.72}, "N3": {"Vzz_1e21_V_per_m2": -7.37, "asymmetry": 0.46, "isotope": "14N", "quadrupole_coupling_size_MHz": 3.64, "highest_NQR_line_MHz": 3.15}, "N4": {"Vzz_1e21_V_per_m2": -9.42, "asymmetry": 0.18, "isotope": "14N", "quadrupole_coupling_size_MHz": 4.66, "highest_NQR_line_MHz": 3.7}, "Cl1": {"Vzz_1e21_V_per_m2": 34.1, "asymmetry": 0.16, "Vzz_axis": "towards a neighbouring C", "isotope": "35Cl", "quadrupole_coupling_size_MHz": 67.3, "highest_NQR_line_MHz": 33.8}, "Cl2": {"Vzz_1e21_V_per_m2": -1.77, "asymmetry": 0.89, "Vzz_axis": "at 69° to the line to its nearest atom, an H", "isotope": "35Cl", "quadrupole_coupling_size_MHz": 3.49, "highest_NQR_line_MHz": 1.96}}}, "structure": {"cell": {"a": 6.445, "b": 7.134, "c": 11.997, "alpha": 86.21, "beta": 78.02, "gamma": 79.91}, "sites": [["C", "2i", 0.0094, 0.2057, 0.3741], ["C", "2i", 0.0195, 0.7388, 0.5144], ["C", "2i", 0.0509, 0.8421, 0.1129], ["C", "2i", 0.1483, 0.861, 0.793], ["C", "2i", 0.1682, 0.8183, 0.6696], ["C", "2i", 0.1826, 0.3694, 0.8279], ["C", "2i", 0.2294, 0.7098, 0.4517], ["C", "2i", 0.2915, 0.1705, 0.7877], ["C", "2i", 0.368, 0.7921, 0.5964], ["H", "2i", 0.0162, 0.798, 0.8448], ["H", "2i", 0.1132, 0.2858, 0.5222], ["H", "2i", 0.1381, 0.5607, 0.0746], ["H", "2i", 0.1675, 0.1884, 0.3189], ["H", "2i", 0.1372, 0.4606, 0.7569], ["H", "2i", 0.2563, 0.038, 0.0829], ["H", "2i", 0.2832, 0.4372, 0.87], ["H", "2i", 0.2968, 0.7964, 0.8211], ["H", "2i", 0.3513, 0.8217, 0.0141], ["H", "2i", 0.3633, 0.1695, 0.697], ["H", "2i", 0.4142, 0.1066, 0.8361], ["H", "2i", 0.5105, 0.8102, 0.6268], ["N", "2i", 0.011, 0.6703, 0.0917], ["N", "2i", 0.112, 0.0637, 0.813], ["N", "2i", 0.228, 0.9081, 0.064], ["N", "2i", 0.3999, 0.7388, 0.4885], ["Cl", "2i", 0.2769, 0.6181, 0.316], ["Cl", "2i", 0.366, 0.3054, 0.1027]], "relaxed_in": "r²SCAN+rVV10", "starting_structure": "a measured one from the Crystallography Open Database"}, "ground_state": {"method": "r²SCAN+rVV10", "program": "dft", "energy_above_hull_meV_per_atom": 218, "magnetic_order": "none"}, "notes_on_the_results": {"notes": ["By Löwdin's projections, Cl1's p orbital along the axis of Vzz holds 1.27 electrons, and the two across it 1.93 each on average; Cl2's p orbital along the axis of Vzz holds 1.93 electrons, and the two across it 1.88 each on average. These counts move charge from anions to cations, so they compare only between sites with like neighbours, and to about 0.03 electron. In our tests such counts followed large changes of a gradient, but not always those of about 10%.", "Where the asymmetry is near 1, Vzz's sign and axis say little.", "The remaining notes are on the crystal's structure and ground state.", "Its volume ends 6% smaller than in the measured structure from which it began. The calculation leaves out thermal and zero-point expansion."]}, "run_times": {"this_property": ["r²SCAN+rVV10 single point with electric field gradients (54 atoms, 90 k-points): 21 s on 16 vCPUs (AMD EPYC).", "r²SCAN+rVV10 single point (54 atoms, 90 k-points): 33 s on 16 vCPUs (AMD EPYC).", "Together these used 14 vCPU-minutes."]}}